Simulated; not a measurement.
{"series": "recombinative desorption, as the reaction changes (crystal: Si; face: (001)-2×1; cover of the other sites: none; site: neighbouring atoms of two dimers in one row; a guest atom: with one C atom as the first atom's partner in its dimer)", "what_changes": "the reaction", "about": "These values are gathered from the members' own records, and the series may have further members that aren't given here. A pair of members is compared in the methods that have both. The methods disagree on it if two put it in opposite orders, each by more than any stated margin, and it's otherwise too close to tell if one is within that margin. Signs are counted likewise. A percentage is null where the mean size is within the margin. Agreement between methods doesn't show that they're right.", "quantities": [{"quantity": "the largest rise on the whole way from the reactants to the products, any desorption included, in eV", "methods_and_checks": ["Plane-wave PAW DFT on slabs in the DFT code, with no zero-point terms. A learned potential proposed the structures, r²SCAN+rVV10 converged them, and any other method is a single point on those. This sort of step missed our check against measurements. Against 6 measured barriers to the desorption of H₂ from Si, Ge and diamond, and of HCl and HBr from Ge, with zero-point terms added and the lowest of our mechanisms for each, r²SCAN+rVV10 was off by 0.33 eV on average (15% of their mean size), and too high in 4. On the same structures the error was 0.34 eV (15%) in HSE06-D3(BJ), 0.43 eV (19%) in rev-vdW-DF2, 0.49 eV (21%) in RPBE. Of 8 differences over 0.3 eV between those cases, r²SCAN+rVV10 had the right sign in 8, and was off by 0.63 eV (39%) on average. Most of the references rest on desorption peaks with an assumed prefactor, and are uncertain by about 15%. The largest misses, on diamond, are each for one mechanism. RPBE has no dispersion term, so can put a state that dispersion binds, as it does a large adsorbed molecule, far too high. The methods' agreement is therefore also counted without it."], "members": [{"member": "Cl* + H* → HCl(g), at neighbouring atoms of two dimers in one row (Si–Cl and Si–H)", "note": "No saddle was found.", "r²SCAN+rVV10": 2.59, "HSE06-D3(BJ)": 2.48, "rev-vdW-DF2": 2.32, "RPBE": 1.98}, {"member": "H* + H* → H₂(g), at neighbouring atoms of two dimers in one row (Si–H and Si–H)", "note": "Its own record lists a doubt. ", "r²SCAN+rVV10": 2.17, "HSE06-D3(BJ)": 2.14, "rev-vdW-DF2": 1.91, "RPBE": 1.97}], "agreement": {"margin": 0.03, "all methods but RPBE": {"on_each_member's_sign": {"agree": 2, "disagree": 0}, "on_each_pair's_order": {"agree": 1, "disagree": 0}}, "all methods": {"on_each_member's_sign": {"agree": 2, "disagree": 0}, "on_each_pair's_order": {"agree": 0, "disagree": 0, "too_close_to_tell": 1}}, "HSE06-D3(BJ) against r²SCAN+rVV10": {"on_each_member's_sign": {"agree": 2, "disagree": 0}, "on_each_pair's_order": {"agree": 1, "disagree": 0}, "mean_difference": -0.07, "mean_absolute_difference_as_percent_of_the_mean_size": 2.9, "mean_absolute_difference_in_changes_between_members_as_percent_of_their_mean_size": 19.0}, "rev-vdW-DF2 against r²SCAN+rVV10": {"on_each_member's_sign": {"agree": 2, "disagree": 0}, "on_each_pair's_order": {"agree": 1, "disagree": 0}, "mean_difference": -0.265, "mean_absolute_difference_as_percent_of_the_mean_size": 11.1, "mean_absolute_difference_in_changes_between_members_as_percent_of_their_mean_size": 2.4}, "RPBE against r²SCAN+rVV10": {"on_each_member's_sign": {"agree": 2, "disagree": 0}, "on_each_pair's_order": {"agree": 0, "disagree": 0, "too_close_to_tell": 1}, "mean_difference": -0.405, "mean_absolute_difference_as_percent_of_the_mean_size": 17.0, "mean_absolute_difference_in_changes_between_members_as_percent_of_their_mean_size": 97.6}}}, {"quantity": "the reaction energy, in eV", "methods_and_checks": ["Plane-wave PAW DFT on slabs in the DFT code, with no zero-point terms. A learned potential proposed the structures, r²SCAN+rVV10 converged them, and any other method is a single point on those. This sort of step missed our check against measurements. Against 6 measured barriers to the desorption of H₂ from Si, Ge and diamond, and of HCl and HBr from Ge, with zero-point terms added and the lowest of our mechanisms for each, r²SCAN+rVV10 was off by 0.33 eV on average (15% of their mean size), and too high in 4. On the same structures the error was 0.34 eV (15%) in HSE06-D3(BJ), 0.43 eV (19%) in rev-vdW-DF2, 0.49 eV (21%) in RPBE. Of 8 differences over 0.3 eV between those cases, r²SCAN+rVV10 had the right sign in 8, and was off by 0.63 eV (39%) on average. Most of the references rest on desorption peaks with an assumed prefactor, and are uncertain by about 15%. The largest misses, on diamond, are each for one mechanism. RPBE has no dispersion term, so can put a state that dispersion binds, as it does a large adsorbed molecule, far too high. The methods' agreement is therefore also counted without it."], "members": [{"member": "Cl* + H* → HCl(g), at neighbouring atoms of two dimers in one row (Si–Cl and Si–H)", "r²SCAN+rVV10": 2.57, "HSE06-D3(BJ)": 2.48, "rev-vdW-DF2": 2.32, "RPBE": 1.98}, {"member": "H* + H* → H₂(g), at neighbouring atoms of two dimers in one row (Si–H and Si–H)", "note": "Its own record lists a doubt.", "r²SCAN+rVV10": 1.73, "HSE06-D3(BJ)": 1.61, "rev-vdW-DF2": 1.41, "RPBE": 1.26}], "agreement": {"margin": 0.03, "all methods but RPBE": {"on_each_member's_sign": {"agree": 2, "disagree": 0}, "on_each_pair's_order": {"agree": 1, "disagree": 0}}, "all methods": {"on_each_member's_sign": {"agree": 2, "disagree": 0}, "on_each_pair's_order": {"agree": 1, "disagree": 0}}, "HSE06-D3(BJ) against r²SCAN+rVV10": {"on_each_member's_sign": {"agree": 2, "disagree": 0}, "on_each_pair's_order": {"agree": 1, "disagree": 0}, "mean_difference": -0.105, "mean_absolute_difference_as_percent_of_the_mean_size": 4.9, "mean_absolute_difference_in_changes_between_members_as_percent_of_their_mean_size": 3.6}, "rev-vdW-DF2 against r²SCAN+rVV10": {"on_each_member's_sign": {"agree": 2, "disagree": 0}, "on_each_pair's_order": {"agree": 1, "disagree": 0}, "mean_difference": -0.285, "mean_absolute_difference_as_percent_of_the_mean_size": 13.3, "mean_absolute_difference_in_changes_between_members_as_percent_of_their_mean_size": 8.3}, "RPBE against r²SCAN+rVV10": {"on_each_member's_sign": {"agree": 2, "disagree": 0}, "on_each_pair's_order": {"agree": 1, "disagree": 0}, "mean_difference": -0.53, "mean_absolute_difference_as_percent_of_the_mean_size": 24.7, "mean_absolute_difference_in_changes_between_members_as_percent_of_their_mean_size": 14.3}}}]}